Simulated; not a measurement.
{"formula": "In2AlCrTe6", "space_group": "C2/c", "property": "altermagnetism and spin splitting", "method": {"name": "r²SCAN+rVV10", "program": "dft", "known_error": "Its classing of a given order agreed with a second analysis for all 137 antiferromagnets in our tests, so it is as sure as the calculated order and structure."}, "notes": ["The values leave out spin–orbit coupling.", "The remaining notes are on the crystal's structure and ground state.", "r²SCAN+rVV10 can choose the wrong magnetic order, or give one to a crystal that really has none."], "caution": "The crystal's structure or ground state is in some doubt; see the notes after the results.", "values": {"is_altermagnet": false, "largest_spin_moment_within_a_sphere_μB": 3.21}, "structure": {"cell": {"a": 13.636, "b": 12.522, "c": 7.263, "beta": 99.56}, "sites": [["In", "8f", 0.1761, 0.095, 0.2822], ["Al", "4e", 0, 0.7468, 0.25], ["Cr", "4e", 0, 0.4167, 0.25], ["Te", "8f", 0.1071, 0.4185, 0.6125], ["Te", "8f", 0.1221, 0.2816, 0.0869], ["Te", "8f", 0.1312, 0.1071, 0.6389]], "relaxed_in": "r²SCAN+rVV10", "starting_structure": "a calculated one from the Alexandria database"}, "ground_state": {"method": "r²SCAN+rVV10", "program": "dft", "energy_above_hull_meV_per_atom": 83, "magnetic_order": "antiferromagnetic"}, "notes_on_the_results": {"notes": ["In the calculated order, spins are parallel out to 7.26 Å, and opposed in all of the Cr–Cr pairs at 8.30 Å and in all at 9.24 Å. The real crystal's pattern can be another.", "It isn't an altermagnet, since a translation takes one spin's atoms to the other's, which makes the two spins' bands the same at every k-point. None of the orders that were searched is one.", "The remaining notes are on the crystal's structure and ground state.", "The ground state's band edges weren't searched for again with spin–orbit coupling, so its gap with that may be too wide.", "Calculated moments can open a gap as narrow as this crystal's in one that is really a metal, as r²SCAN's do in TaSe₂, though a real gap may also be wider."]}}